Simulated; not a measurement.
{"material": "amorphous La₂O₃", "defect": "Cr in place of La", "method": "These results are calculated by density functional theory, in the hybrid HSE06 unless a key names another functional. The film is modelled by 6 periodic cells, with no surface, which were chosen from 9 for a low energy and a wide gap. First the learned potential PET-MAD-S 1.6 quenched them from the melt at about 400 K/ps, with springs to keep hot anions from pairing. r²SCAN then aged each by keeping whichever of over 100 local disturbances lowered it, and r²SCAN+rVV10 relaxed it to zero stress. Plain r²SCAN then relaxed its atoms once more. Each site is a random La atom of a cell. The film only relaxes about the defect, and isn't melted or annealed with it, so an impurity that was there during growth may be bonded otherwise. Our plane-wave PAW DFT code relaxed each charge at fixed volume and spin, first in r²SCAN (500 eV) from distorted starts and from the neighbouring charges' structures, and then in HSE06 (450 eV) from the best of those, at Γ. Spin–orbit coupling and zero-point motion are left out. Charged cells have Kumagai and Oba's correction, and vertical levels that of Gake et al., both in our own code, with the film's dielectric constants from perturbation theory in r²SCAN, at Γ in one to three of its cells.", "known_error": "In our tests, mostly on vacancies, H and main-group guests in oxides and nitrides, a site's thermodynamic level in HSE06 moved by 0.05 eV in VASP at the same structures (root mean square), by 0.2 in a cell four times as large, and by 0.2 with 60% more starts, which moved a mean of six sites by 0.1. Most hardly moved, and a few by 1 eV or more. Those starts moved HSE06's vertical levels by 0.4 eV, and formation energies in both HSE06 and r²SCAN by 0.2, apart from two sites in Si₃N₄. Where we compared them, HSE06's gaps of such cells lay from about 1.5 eV under measured ones (SiO₂ and AlN) to about 1 over (Nb₂O₅), so whether a level near an edge is in a real film's gap isn't settled.", "check_against_measurements": "In HSE06, eleven vertical levels in amorphous oxides were 0.9 eV from measured absorption, photoemission and detrapping energies (root mean square), which misses our bar of 0.6, though an absorption also has the attraction that these leave out. The error in a change was 1.2 eV, against 2.1 for predicting none. HSE06's thermodynamic levels in two silicate glasses failed against redox potentials in melts: under 80% of pairs were in order, and changes were worse than predicting none. A melt compensates each charge and these cells don't, and the errors follow the defect's charge, by about 1 eV for each unit.", "definitions": "A level is the Fermi level at which two relaxed charges are equal in energy, whatever barrier lies between them. A vertical level keeps the atoms of its first charge, and has no attraction between electron and hole. Each method's edges are its own highest filled and lowest empty levels of the same cell with nothing added. They can be tail states, and they and the film's own traps can lie on the miscoordinated atoms that a fast quench leaves. U is the level at which a charge gains an electron less that at which it loses one. It is given only at sites where every carrier is on or beside the defect, and the spin on the Cr changes in both steps with no bond between anions made or broken, so its mean needn't be the difference of the mean levels. A carrier counts as spread if under about half of it lies in a sphere of 15 atoms' volume. So small a cell can't hold a shallow, hydrogen-like state. A state with no unpaired electron is spin-restricted. Each method has its own state of each charge, which is the lowest that it found, except that one with a spread carrier has to be 0.7 eV lower to count, and one with a carrier trapped elsewhere 0.5 eV. Charges that weren't tried can be lower, as the film itself can trap further carriers. A bond is any contact within 0.45 Å of the covalent radii's sum that no third atom bridges at over 80°. Formation energies have the Fermi level at the method's own valence edge, and exchange atoms with bcc Cr and double hcp La. They leave out what the glass itself gained, where undoing the defect shows a gain. If the Cr held all the change, its formal valence would be the charge plus 3. An atom's spin or share is that in its Voronoi cell.", "charges_tried": ["+3", "+2", "+1", "0", "−1"], "site": "4 of 6", "place_angstrom": [8.03, 10.83, 11.3], "bonds_of_the_La_that_was_there_in_r2scan": "O at 2.30, O at 2.31, O at 2.42, O at 2.54, O at 2.62, O at 2.81, O at 2.81 Å", "the_host_cells_atoms_by_number_of_bonds_in_r2scan": {"La": {"5": 1, "6": 29, "7": 12}, "O": {"3": 2, "4": 48, "5": 13}}, "structure_before_relaxing_made_from_the_r2scan_host": {"lattice_angstrom": [[11.757, 0.444, 0.135], [0.454, 12.668, -0.64], [0.139, -0.635, 12.331]], "positions_angstrom": {"La1": [8.71, 5.43, 1.19], "La2": [9.55, 11.95, 7.87], "La3": [7.86, 2.36, 2.75], "La4": [1.95, 3.36, 6.98], "La5": [11.93, 8.4, 2.04], "La6": [4.25, 1.99, 0.21], "La7": [7.84, 1.66, 11.31], "La8": [10.74, 0.7, 5.07], "La9": [5.92, 7.7, 11.26], "La10": [7.96, 8.59, 8.49], "La11": [1.58, 0.22, 9.69], "La12": [5.89, 8.88, 5.01], "La13": [4.77, 3.44, 4.09], "La14": [8.48, 4.96, 9.33], "La15": [11.64, 6.86, 7.69], "La16": [9.58, 9.23, 5.08], "La17": [0.75, 4.05, 10.49], "La18": [1.77, 1.39, 3.23], "La19": [6.97, 2.6, 7.31], "La20": [8.02, 5.66, 5.15], "La21": [7.64, 12.29, 4.85], "La22": [10.27, 7.35, 11.23], "La23": [2.16, 4.77, 1.53], "La24": [5.25, -0.96, 9.1], "La25": [11.74, 10.65, 10.45], "La26": [5.3, 6.48, 2.18], "La27": [1.14, 10.42, 6.13], "La28": [3.4, 10.69, 11.77], "La29": [4.45, 4.34, 10.56], "La30": [5.99, 12.09, 1.92], "La31": [3.02, 10.23, 2.89], "La32": [3.41, 8.79, 8.27], "La33": [2.44, 7.03, 4.78], "La34": [10.4, 11.67, 1.53], "La35": [8.1, 8.89, 1.88], "La36": [10.56, 2.59, 7.92], "La37": [-0.41, 4.47, 4.18], "La38": [3.42, 0.09, 6.18], "La39": [2.16, 7.85, -0.99], "La40": [11.33, 1.46, 12.9], "La41": [5.42, 6.02, 7.64], "O42": [1.22, 5.28, 5.9], "O43": [2.26, 9.37, 10.19], "O44": [12.27, 3.6, 2.28], "O45": [11.42, 0.79, 2.72], "O46": [8.13, 8.54, 11.21], "O47": [9.83, 7.42, 1.35], "O48": [8.14, 11.16, 1.25], "O49": [3.04, 2.19, 5.17], "O50": [7.15, 7.37, 3.6], "O51": [9.23, 4.46, 3.45], "O52": [9.61, 6.99, 8.87], "O53": [2.68, 3.68, -0.59], "O54": [0.21, 11.49, 8.22], "O55": [11.57, 2.82, 5.55], "O56": [4.14, 5.89, 12.44], "O57": [7.67, 10.12, 3.98], "O58": [8.8, 4.18, 7.06], "O59": [11.78, 2.26, 10.63], "O60": [3.45, 11.12, 7.32], "O61": [9.78, 4.99, 11.3], "O62": [6.14, 4.03, 8.84], "O63": [3.19, -0.22, 2.12], "O64": [0.87, 6.11, 3.08], "O65": [4.05, 6.95, 9.64], "O66": [11.14, 9.86, 0.01], "O67": [1.39, 9.01, 4.0], "O68": [4.2, 7.62, 6.37], "O69": [7.09, 7.39, 6.56], "O70": [13.69, 14.31, 7.12], "O71": [5.5, 10.52, 0.1], "O72": [5.76, 9.51, 9.17], "O73": [6.49, 4.34, 2.66], "O74": [6.12, 1.35, 4.09], "O75": [7.22, -0.28, 10.12], "O76": [0.99, 5.61, 12.44], "O77": [6.4, 1.03, 0.96], "O78": [5.87, 2.76, 11.55], "O79": [8.88, 1.02, 6.71], "O80": [3.78, -0.25, 10.81], "O81": [12.29, 7.08, 9.96], "O82": [5.61, 0.5, 7.2], "O83": [6.84, 6.63, 9.42], "O84": [1.34, 8.31, 6.98], "O85": [6.98, 7.05, 0.62], "O86": [3.42, 2.74, 2.22], "O87": [8.81, 0.43, 3.86], "O88": [9.71, -0.54, 12.38], "O89": [10.12, 6.95, 5.48], "O90": [10.69, 11.2, 5.74], "O91": [6.01, 4.39, 5.95], "O92": [0.95, -0.69, 11.87], "O93": [3.63, 5.39, 3.43], "O94": [8.66, 2.35, 9.26], "O95": [4.29, 8.31, 3.43], "O96": [7.96, 10.53, 6.83], "O97": [9.0, 3.03, 0.78], "O98": [5.02, 11.23, 4.12], "O99": [2.27, 9.46, 0.83], "O100": [10.22, 9.7, 2.94], "O101": [9.67, 10.15, 9.38], "O102": [11.62, 4.51, 8.41], "O103": [2.73, 4.11, 9.02], "O104": [1.92, 11.98, 4.32], "Cr105": [8.03, 10.83, 11.3]}}, "gap_in_hse06_ev": 4.81, "gap_in_r2scan_ev": 3.78, "levels": [{"charges": "+3/+2", "above_valence_edge_in_hse06_ev": 0.92, "below_conduction_edge_in_hse06_ev": 3.89, "above_valence_edge_in_r2scan_ev": 0.66}, {"charges": "+2/+1", "above_valence_edge_in_hse06_ev": 1.45, "below_conduction_edge_in_hse06_ev": 3.37, "above_valence_edge_in_r2scan_ev": 1.12}, {"charges": "+1/0", "above_valence_edge_in_hse06_ev": 2.32, "below_conduction_edge_in_hse06_ev": 2.49, "above_valence_edge_in_r2scan_ev": 2.0}, {"charges": "0/−1", "above_valence_edge_in_hse06_ev": 3.43, "below_conduction_edge_in_hse06_ev": 1.38, "above_valence_edge_in_r2scan_ev": 2.87}], "vertical_levels": [{"from_charge": "+3", "to_charge": "+2", "above_valence_edge_in_hse06_ev": 2.03, "below_conduction_edge_in_hse06_ev": 2.78}, {"from_charge": "+2", "to_charge": "+3", "above_valence_edge_in_hse06_ev": -0.13, "below_conduction_edge_in_hse06_ev": 4.94, "notes_on_hse06": ["Here it lies within the valence band."]}, {"from_charge": "+2", "to_charge": "+1", "above_valence_edge_in_hse06_ev": 2.67, "below_conduction_edge_in_hse06_ev": 2.14}, {"from_charge": "+1", "to_charge": "+2", "above_valence_edge_in_hse06_ev": 0.25, "below_conduction_edge_in_hse06_ev": 4.56}, {"from_charge": "+1", "to_charge": "0", "above_valence_edge_in_hse06_ev": 4.46, "below_conduction_edge_in_hse06_ev": 0.35}, {"from_charge": "0", "to_charge": "+1", "above_valence_edge_in_hse06_ev": 0.57, "below_conduction_edge_in_hse06_ev": 4.25}, {"from_charge": "−1", "to_charge": "0", "above_valence_edge_in_hse06_ev": 1.47, "below_conduction_edge_in_hse06_ev": 3.34}], "u_by_charge_in_hse06_ev": {"+2": 0.53, "+1": 0.87, "0": 1.11}, "states_in_hse06": [{"charge": "+3", "unpaired_electrons": 0, "lowest_of_the_charges_tried_at_fermi_levels": "below 0.92 eV", "formation_energy_in_r2scan_ev": -0.71, "correction_included_in_hse06_ev": 0.07, "bonds_of_the_added_Cr": "O at 1.59, O at 1.64, O at 1.64, O at 1.66 Å", "other_minima": [{"uncorrected_energy_over_this_in_hse06_ev": 0.33, "unpaired_electrons": 2, "carriers": "some trapped elsewhere in the film"}], "unpaired_electrons_tried_in_either_method": [0, 2], "starts": {"HSE06": 2, "r²SCAN": 15}, "largest_force_ev_per_angstrom": 0.041, "relaxed_positions_of_atoms_that_moved_over_0.15_angstrom": {"La1": [8.46, 5.31, 1.35], "La2": [9.59, 12.03, 7.46], "La3": [7.69, 2.13, 2.67], "La4": [2.09, 3.4, 6.97], "La5": [11.86, 8.21, 2.16], "La7": [7.99, 2.4, 10.98], "La8": [10.71, 0.66, 4.89], "La9": [5.83, 8.05, 11.09], "La10": [8.0, 8.72, 8.18], "La11": [1.21, -0.01, 9.8], "La12": [5.98, 9.0, 4.89], "La14": [8.52, 5.26, 9.07], "La15": [11.56, 7.09, 7.69], "La16": [9.7, 9.12, 5.1], "La17": [1.19, 3.61, 10.3], "La18": [1.87, 1.46, 3.41], "La19": [6.94, 2.53, 7.12], "La20": [7.94, 5.64, 4.99], "La21": [7.68, 12.25, 4.51], "La22": [10.59, 6.74, 11.32], "La24": [4.94, -0.8, 9.44], "La25": [11.53, 9.94, 10.0], "La26": [5.25, 6.75, 2.12], "La27": [0.94, 10.24, 6.13], "La28": [2.66, 10.82, 12.0], "La29": [4.71, 4.38, 10.68], "La30": [5.63, 11.54, 1.66], "La31": [2.76, 10.23, 2.98], "La34": [10.87, 11.45, 1.2], "La35": [8.3, 8.92, 1.65], "La36": [10.54, 2.82, 7.71], "La38": [3.56, -0.01, 6.26], "La40": [11.23, 1.55, 13.26], "O43": [2.13, 9.5, 10.14], "O45": [11.74, 0.59, 2.68], "O46": [7.43, 10.15, 11.93], "O47": [9.85, 7.14, 1.36], "O48": [9.12, 12.69, -0.33], "O49": [3.21, 2.16, 5.34], "O50": [7.31, 7.6, 3.51], "O52": [9.59, 7.34, 9.22], "O53": [2.93, 3.77, -0.58], "O54": [0.02, 11.35, 8.12], "O55": [11.73, 2.78, 5.6], "O57": [7.27, 10.5, 3.01], "O59": [12.15, 2.11, 11.33], "O60": [3.38, 11.36, 7.57], "O61": [9.01, 4.6, 11.25], "O62": [6.6, 3.81, 9.15], "O63": [3.0, -0.24, 2.26], "O65": [4.06, 7.16, 9.75], "O66": [10.36, 9.65, -0.29], "O67": [1.26, 8.87, 4.09], "O68": [4.36, 7.77, 6.36], "O70": [13.32, 14.96, 7.92], "O71": [4.4, 10.04, 0.21], "O72": [5.82, 9.68, 9.04], "O73": [6.54, 4.67, 2.78], "O74": [6.51, 1.82, 4.75], "O75": [6.67, -0.17, 11.21], "O76": [0.95, 5.54, 12.17], "O77": [5.93, 0.95, 1.81], "O78": [5.93, 2.78, 11.84], "O79": [8.87, 1.01, 6.41], "O80": [3.33, -0.25, 11.12], "O81": [12.29, 7.67, 9.99], "O82": [5.6, 0.39, 7.53], "O83": [6.83, 6.88, 9.28], "O84": [1.58, 8.21, 7.0], "O85": [6.88, 7.51, 0.46], "O87": [8.91, 0.31, 3.43], "O88": [8.46, -1.92, 10.37], "O89": [10.13, 6.81, 5.4], "O90": [10.68, 11.37, 5.42], "O91": [5.87, 4.51, 6.06], "O92": [-0.09, -1.29, 12.04], "O94": [8.94, 1.6, 9.05], "O95": [4.2, 8.43, 3.43], "O96": [7.9, 10.38, 6.14], "O99": [1.37, 9.63, 1.03], "O101": [10.42, 9.3, 7.34], "O102": [11.22, 4.79, 8.81], "O103": [3.07, 4.19, 8.94], "O104": [1.92, 11.87, 4.58], "Cr105": [8.17, 11.35, 11.09]}}, {"charge": "+2", "unpaired_electrons": 1, "carriers": "on or beside the defect", "lowest_of_the_charges_tried_at_fermi_levels": "above 0.92 eV and below 1.45 eV", "formation_energy_in_r2scan_ev": -0.05, "correction_included_in_hse06_ev": -0.09, "bonds_of_the_added_Cr": "O at 1.63, O at 1.69, O at 1.73, O at 1.74 Å", "atoms_with_most_spin": [{"atom": "Cr105", "spin": 0.95}], "unpaired_electrons_tried_in_either_method": [1], "starts": {"HSE06": 1, "r²SCAN": 14}, "largest_force_ev_per_angstrom": 0.037, "relaxed_positions_of_atoms_that_moved_over_0.15_angstrom": {"La1": [8.44, 5.32, 1.33], "La2": [9.58, 12.04, 7.5], "La3": [7.72, 2.14, 2.69], "La4": [2.11, 3.42, 6.96], "La5": [11.84, 8.24, 2.16], "La6": [4.36, 1.96, 0.33], "La7": [7.96, 2.3, 11.01], "La8": [10.71, 0.66, 4.91], "La9": [5.85, 8.12, 11.09], "La10": [8.03, 8.74, 8.22], "La11": [1.24, -0.02, 9.79], "La12": [5.97, 9.01, 4.91], "La13": [4.85, 3.56, 4.08], "La14": [8.5, 5.23, 9.11], "La15": [11.56, 7.09, 7.69], "La17": [1.23, 3.61, 10.3], "La18": [1.87, 1.47, 3.4], "La19": [6.94, 2.54, 7.12], "La20": [7.94, 5.66, 4.98], "La21": [7.65, 12.27, 4.53], "La22": [10.6, 6.73, 11.32], "La24": [5.01, -0.79, 9.47], "La25": [11.47, 9.98, 10.03], "La26": [5.24, 6.76, 2.13], "La27": [0.92, 10.23, 6.14], "La28": [2.65, 10.83, 12.0], "La29": [4.74, 4.42, 10.7], "La30": [5.65, 11.55, 1.63], "La31": [2.76, 10.24, 2.97], "La34": [10.81, 11.5, 1.2], "La35": [8.29, 8.95, 1.62], "La36": [10.55, 2.83, 7.71], "La38": [3.54, -0.01, 6.28], "La40": [11.23, 1.54, 13.23], "La41": [5.39, 6.17, 7.61], "O43": [2.12, 9.53, 10.14], "O45": [11.73, 0.6, 2.68], "O46": [7.36, 10.14, 11.94], "O47": [9.84, 7.15, 1.35], "O48": [9.2, 12.78, -0.38], "O49": [3.21, 2.17, 5.33], "O50": [7.3, 7.64, 3.52], "O52": [9.59, 7.31, 9.22], "O53": [2.98, 3.77, -0.61], "O54": [0.02, 11.35, 8.13], "O55": [11.72, 2.78, 5.59], "O56": [3.98, 5.88, 12.55], "O57": [7.27, 10.52, 3.0], "O59": [12.19, 2.1, 11.33], "O60": [3.36, 11.36, 7.58], "O61": [9.03, 4.59, 11.27], "O62": [6.6, 3.76, 9.19], "O63": [3.0, -0.26, 2.28], "O65": [4.06, 7.19, 9.78], "O66": [10.34, 9.66, -0.26], "O67": [1.25, 8.87, 4.08], "O68": [4.35, 7.78, 6.36], "O70": [13.36, 14.95, 7.9], "O71": [4.35, 10.01, 0.23], "O72": [5.79, 9.65, 9.01], "O73": [6.54, 4.71, 2.82], "O74": [6.53, 1.86, 4.76], "O75": [6.66, -0.07, 11.14], "O76": [0.95, 5.52, 12.13], "O77": [5.94, 0.98, 1.84], "O78": [5.98, 2.89, 11.94], "O79": [8.86, 1.02, 6.42], "O80": [3.36, -0.26, 11.12], "O81": [12.28, 7.71, 9.99], "O82": [5.62, 0.39, 7.51], "O83": [6.83, 6.86, 9.31], "O84": [1.59, 8.2, 6.99], "O85": [6.86, 7.51, 0.47], "O87": [8.91, 0.31, 3.45], "O88": [8.44, -1.91, 10.3], "O89": [10.12, 6.82, 5.36], "O90": [10.67, 11.37, 5.44], "O91": [5.85, 4.52, 6.07], "O92": [-0.07, -1.28, 12.05], "O94": [8.99, 1.63, 9.05], "O95": [4.19, 8.44, 3.44], "O96": [7.89, 10.39, 6.14], "O99": [1.37, 9.63, 1.03], "O101": [10.43, 9.27, 7.33], "O102": [11.26, 4.79, 8.81], "O103": [3.1, 4.22, 8.93], "O104": [1.91, 11.87, 4.58], "Cr105": [8.17, 11.38, 11.11]}}, {"charge": "+1", "unpaired_electrons": 2, "carriers": "on or beside the defect", "lowest_of_the_charges_tried_at_fermi_levels": "above 1.45 eV and below 2.32 eV", "formation_energy_in_r2scan_ev": 1.07, "correction_included_in_hse06_ev": -0.1, "bonds_of_the_added_Cr": "O at 1.72, O at 1.79, O at 1.81, O at 1.81 Å", "atoms_with_most_spin": [{"atom": "Cr105", "spin": 1.83}], "unpaired_electrons_tried_in_either_method": [0, 2], "starts": {"HSE06": 1, "r²SCAN": 16}, "largest_force_ev_per_angstrom": 0.024, "relaxed_positions_of_atoms_that_moved_over_0.15_angstrom": {"La1": [8.42, 5.31, 1.33], "La2": [9.58, 12.04, 7.56], "La3": [7.73, 1.96, 2.56], "La4": [2.15, 3.42, 6.94], "La5": [11.83, 8.26, 2.16], "La7": [7.94, 2.26, 11.0], "La8": [10.71, 0.64, 4.93], "La9": [5.88, 8.16, 11.1], "La10": [8.04, 8.75, 8.24], "La11": [1.26, -0.04, 9.78], "La12": [5.97, 9.0, 4.92], "La13": [4.9, 3.53, 4.03], "La14": [8.5, 5.23, 9.12], "La15": [11.57, 7.09, 7.7], "La17": [1.27, 3.61, 10.28], "La18": [1.86, 1.46, 3.39], "La19": [6.95, 2.54, 7.08], "La20": [7.94, 5.66, 4.97], "La21": [7.64, 12.25, 4.57], "La22": [10.62, 6.7, 11.33], "La24": [5.06, -0.79, 9.48], "La25": [11.44, 9.97, 10.05], "La26": [5.24, 6.76, 2.14], "La27": [0.89, 10.19, 6.15], "La28": [2.63, 10.81, 12.0], "La29": [4.78, 4.44, 10.71], "La30": [5.63, 11.48, 1.61], "La31": [2.75, 10.23, 2.99], "La32": [3.42, 8.94, 8.3], "La34": [10.75, 11.53, 1.2], "La35": [8.28, 8.97, 1.59], "La36": [10.57, 2.83, 7.72], "La38": [3.52, -0.03, 6.29], "La40": [11.22, 1.53, 13.19], "La41": [5.39, 6.17, 7.61], "O43": [2.12, 9.53, 10.13], "O45": [11.68, 0.62, 2.69], "O46": [7.31, 10.07, 12.05], "O47": [9.83, 7.16, 1.34], "O48": [9.14, 12.79, -0.13], "O49": [3.22, 2.15, 5.31], "O50": [7.3, 7.64, 3.54], "O52": [9.59, 7.3, 9.23], "O53": [3.01, 3.76, -0.64], "O54": [0.04, 11.33, 8.14], "O55": [11.73, 2.77, 5.58], "O56": [3.97, 5.85, 12.57], "O57": [7.24, 10.51, 3.04], "O59": [12.23, 2.11, 11.32], "O60": [3.36, 11.36, 7.59], "O61": [9.06, 4.63, 11.26], "O62": [6.63, 3.7, 9.21], "O63": [2.96, -0.31, 2.3], "O65": [4.06, 7.2, 9.79], "O66": [10.35, 9.64, -0.24], "O67": [1.23, 8.85, 4.09], "O68": [4.36, 7.77, 6.37], "O70": [13.4, 14.94, 7.88], "O71": [4.29, 9.94, 0.23], "O72": [5.8, 9.65, 9.02], "O73": [6.54, 4.75, 2.83], "O74": [6.57, 1.84, 4.7], "O75": [6.64, 0.0, 11.12], "O76": [0.97, 5.48, 12.11], "O77": [5.87, 0.93, 1.84], "O78": [6.01, 2.94, 12.0], "O79": [8.86, 1.02, 6.45], "O80": [3.36, -0.27, 11.12], "O81": [12.29, 7.71, 9.99], "O82": [5.63, 0.39, 7.47], "O83": [6.82, 6.83, 9.32], "O84": [1.6, 8.18, 6.99], "O85": [6.85, 7.5, 0.48], "O87": [8.89, 0.24, 3.52], "O88": [8.47, -1.91, 10.3], "O89": [10.14, 6.82, 5.37], "O90": [10.65, 11.35, 5.46], "O91": [5.85, 4.5, 6.06], "O92": [-0.06, -1.25, 12.03], "O94": [9.08, 1.62, 9.09], "O95": [4.18, 8.42, 3.45], "O96": [7.87, 10.36, 6.18], "O98": [4.9, 11.23, 4.21], "O99": [1.37, 9.61, 1.04], "O101": [10.45, 9.25, 7.33], "O102": [11.29, 4.79, 8.8], "O103": [3.16, 4.22, 8.9], "O104": [1.88, 11.86, 4.6], "Cr105": [8.15, 11.38, 11.17]}}, {"charge": "0", "unpaired_electrons": 3, "carriers": "on or beside the defect", "lowest_of_the_charges_tried_at_fermi_levels": "above 2.32 eV and below 3.43 eV", "formation_energy_in_r2scan_ev": 3.07, "bonds_of_the_added_Cr": "O at 1.94, O at 2.01, O at 2.03, O at 2.04, O at 2.11, O at 2.14 Å", "atoms_with_most_spin": [{"atom": "Cr105", "spin": 2.81}], "unpaired_electrons_tried_in_either_method": [1, 3], "starts": {"HSE06": 1, "r²SCAN": 17}, "largest_force_ev_per_angstrom": 0.034, "relaxed_positions_of_atoms_that_moved_over_0.15_angstrom": {"La3": [7.81, 2.48, 2.97], "La4": [1.74, 3.22, 6.94], "La6": [4.16, 1.93, 0.42], "La7": [7.79, 1.05, 11.64], "La19": [6.9, 2.59, 7.18], "La20": [7.96, 5.81, 5.06], "La24": [5.32, -0.99, 9.43], "La28": [3.27, 10.68, 11.89], "La29": [4.51, 4.09, 10.53], "La30": [6.07, 11.84, 1.76], "La34": [10.25, 11.78, 1.53], "La35": [8.18, 8.93, 1.72], "La36": [10.46, 2.44, 8.39], "La38": [3.58, 0.02, 6.23], "O46": [8.09, 8.64, 11.05], "O48": [8.07, 11.17, 0.75], "O49": [3.14, 2.14, 5.32], "O55": [11.83, 2.84, 5.18], "O57": [7.66, 10.26, 3.76], "O58": [8.78, 3.93, 7.36], "O60": [3.38, 11.25, 7.42], "O66": [10.43, 10.03, -0.19], "O70": [13.09, 14.27, 7.15], "O71": [5.07, 10.16, 0.47], "O72": [5.62, 9.42, 8.99], "O73": [6.46, 4.51, 2.73], "O74": [6.4, 1.79, 4.81], "O75": [7.27, -1.11, 10.7], "O77": [6.24, 1.25, 1.52], "O78": [5.8, 2.33, 11.39], "O80": [3.73, -0.34, 11.0], "O82": [5.68, 0.33, 7.45], "O86": [3.34, 2.85, 2.38], "O88": [9.67, -0.6, 12.24], "O91": [6.04, 4.57, 5.95], "O94": [8.69, 1.47, 9.54], "O96": [8.14, 10.45, 6.73], "O97": [8.95, 2.91, 0.89], "O99": [1.89, 9.42, 0.87], "O101": [9.83, 10.0, 9.43], "O103": [2.73, 3.76, 9.04], "Cr105": [8.92, 10.38, 11.21]}}, {"charge": "−1", "unpaired_electrons": 4, "carriers": "on or beside the defect", "lowest_of_the_charges_tried_at_fermi_levels": "above 3.43 eV", "formation_energy_in_r2scan_ev": 5.94, "correction_included_in_hse06_ev": 0.19, "bonds_of_the_added_Cr": "O at 1.99, O at 1.99, O at 2.05, O at 2.06 Å", "atoms_with_most_spin": [{"atom": "Cr105", "spin": 3.65}], "unpaired_electrons_tried_in_either_method": [0, 2, 4], "starts": {"HSE06": 2, "r²SCAN": 15}, "largest_force_ev_per_angstrom": 0.034, "relaxed_positions_of_atoms_that_moved_over_0.15_angstrom": {"La2": [9.59, 11.9, 7.73], "La6": [4.21, 1.9, 0.36], "La7": [7.92, 1.31, 11.31], "La8": [10.63, 0.6, 4.93], "La9": [6.0, 7.85, 11.15], "La19": [6.88, 2.6, 7.14], "La24": [5.27, -0.99, 9.32], "La25": [11.68, 10.51, 10.23], "La28": [3.11, 10.65, 11.89], "La29": [4.53, 4.19, 10.62], "La30": [6.03, 11.79, 1.71], "La34": [10.29, 11.65, 1.32], "La36": [10.46, 2.61, 7.76], "O46": [8.15, 8.8, 10.82], "O48": [8.09, 10.97, 0.84], "O52": [9.58, 6.82, 8.9], "O54": [0.21, 11.65, 8.14], "O56": [4.1, 5.74, 12.47], "O57": [7.61, 10.17, 3.78], "O59": [11.92, 2.28, 10.86], "O66": [11.06, 9.86, -0.14], "O70": [13.96, 14.41, 7.26], "O71": [5.07, 10.25, 0.34], "O72": [5.7, 9.44, 8.92], "O74": [6.4, 1.86, 4.73], "O75": [7.46, -0.87, 10.21], "O77": [6.24, 1.14, 1.43], "O78": [5.86, 2.35, 11.36], "O80": [3.69, -0.39, 11.0], "O82": [5.6, 0.42, 7.41], "O87": [8.67, 0.32, 3.69], "O88": [9.5, -0.59, 12.17], "O90": [10.76, 11.23, 5.6], "O91": [5.96, 4.58, 5.95], "O92": [0.73, -0.8, 11.85], "O94": [8.69, 2.12, 9.29], "O96": [8.02, 10.51, 6.57], "O98": [5.11, 11.43, 4.09], "O99": [2.08, 9.37, 0.93], "O101": [10.25, 9.72, 8.48], "O103": [2.75, 4.21, 9.13], "Cr105": [8.44, 10.73, 11.23]}}]}